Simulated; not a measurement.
{"film": "amorphous InGaZnO₄ of low density (5.53 g/cm³)", "defect": "one added H", "series": "Added H atoms in amorphous InGaZnO₄ of low density (5.53 g/cm³), from site to site", "method": "Plane-wave PAW DFT in our DFT code, at the one k-point (¼, ¼, ¼) and at the film's own fixed lattice. r²SCAN found the structures, with the middle of a smooth cutoff at 330 eV in the searches and then at 540 eV. HSE06, DD-PBE0 and HISS are single points at those structures, at 510 eV. DD-PBE0 has 1/ε∞ = 0.292 of exact exchange, by the film's calculated ε∞, and HISS is a double range-separated hybrid. An even number of electrons was relaxed without spin, and then tested for a lower magnetic state in r²SCAN, but in the hybrids only at saddles with a narrow gap. \"HSE06, relaxed\" is no single point, but has each structure converged again in HSE06. At each charge DFT relaxed starting structures about the site, and for a full shell that stayed there a learned potential proposed more. The lowest form at the site was taken, which needn't be the lowest in the cell. Where hops were searched, it then settled, step by step, into any lower minimum that it reaches with its electrons kept, either over less than 0.2 eV or, if that minimum is no hop away, by a way no higher than its lowest hop. Values are for the settled form unless they say otherwise. H was searched throughout one sphere, of radius 3.5 Å about an O, so its forms lie at different places. At +1 it's a hydroxyl. At −1 it was searched as H⁻ on metal, and separately as a hydroxyl beside two electrons that metals trap within 4.2 Å of the H, and a level takes the lower of those in each method unless it says otherwise. That second search mostly began by drawing two metals together as the O between them made way. It had no learned potential, hops or settling, so how fast its form arises is unknown, and charge 0 wasn't started from it. A formation energy has the Fermi level at the conduction edge, counts O from ½O₂ and H from ½H₂ at rest, and has Kumagai and Oba's correction for a charge's images. A level (q/q′) is the Fermi level at which those charges tie. Levels are counted from the same method's conduction edge in the perfect cell, with its atoms at rest, so a negative one is in the gap and a positive one in the band. That edge is at Γ, from a 2×2×2 mesh. Electrons that spread over more than a quarter of the atoms are the band's, and give no value. Atoms' shares and charges, lengths and harmonic wavenumbers are r²SCAN's. A free energy adds the ideal gas and three modes for each atom that comes or goes, and no other change in the film's vibrations or edges. To see whether the glass itself had relaxed, each full shell's form was undone, with any missing O put back in the best of up to 25 holes. A form one hop away wasn't, and may include such a gain. It's the end of one of the lowest few hops, and others may end lower. In, Ga and Zn count as bonded to O within 2.65, 2.35 and 2.5 Å, and to H within 2.45, 2.2 and 2.25. A bond to O is broken or made if it passes that by 0.15 Å on both sides. Coordinates are in Å from the O, the vacant site, the H or the middle of two H.", "film's_making": "The film is modelled by 8 cubic, periodic and stoichiometric cells of 168 atoms, with no surface and no hydrogen of their own. A learned potential cooled each from a melt, at 10 K/ps from 1,900 to 700 K, in a swollen box that it then released, which left it less dense, with wider voids. r²SCAN relaxed the cells to zero pressure, though a cube keeps a shear stress of about 1 GPa, and aged them: it put a vacancy (neutral, and +2) or a proton at each O, or a hydride beside each metal atom, relaxed, undid that and relaxed again, and kept any form that was over 0.04 eV lower with no O–O or metal–metal bond. A wider search can still find lower ones. A sputtered or ALD film isn't made so, and its structure may differ.", "known_errors": "At 34 sites r²SCAN's search was repeated with twice the effort and another seed. Of their 60 forms, 49 kept their energy within 0.05 eV. Seven came out lower, by up to 0.4 eV (about 30% of r²SCAN's gap), and four higher, by up to 0.75. Forms in five compositions were relaxed again in cells eight times as large, in r²SCAN at the lower cutoff and with no new search. Some bare vacancies then gave their electrons to the band, and fell by 0.4 to 1.5 eV (30% of r²SCAN's gap or more), so the small cell can hold forms that a film wouldn't. They were all three neutral ones whose filled level lay within 0.3 eV of the conduction edge, three of 13 from there to 0.7, and seven of nine at +1 within 0.6, but none of 13 deeper forms. With electrons kept at the defect, 39 levels moved by 0.05 eV (root mean square; 4% of that gap), and 81 formation energies by 0.06, but 20 others, in which more than five atoms move over 0.5 Å, by 0.18 (15%). At the same structures, 16 r²SCAN levels differed in VASP by 0.04 eV, and 40 formation energies by 0.07 (root mean squares; 3 and 5% of the gap). From each method's conduction edge, 29 levels lay on average 0.57 eV higher in r²SCAN than in the RPA with G₀W₀'s edge, and 0.40 higher in HSE06 (19 and 14% of G₀W₀'s gap). DD-PBE0's and HISS's differed from the RPA's by 2 and 5% of it (root mean squares), though their gaps are 17% wider. Those tests were made before the hydroxyl was searched at −1. With about twice the starts its energy stayed within 0.05 eV at 17 of 24 sites, fell at six, by up to 0.3 eV (about 25% of r²SCAN's gap), and rose at one, by 0.4. A site then also starts from the whole cell's other minima, which lowered about one in eight, by a median of 0.3 eV and up to 1.2. Others may be missed by as much. In cells eight times as large, 20 forms with two electrons trapped beside one H were relaxed again too. Five of the nine whose filled level lay over r²SCAN's conduction edge or within 0.3 eV of it gave them to the band, but none of 11 deeper ones. With their electrons kept, their levels moved by 0.05 eV (root mean square; 3% of r²SCAN's gap). With the hydroxyl, 13 r²SCAN levels differed in VASP by 0.02 eV (2% of the gap), and 11 lay on average 0.57 eV over the RPA's, HSE06's 0.36 over, DD-PBE0's 0.04 under and HISS's 0.06 over (19, 12, 1 and 2% of G₀W₀'s gap). The correction for images puts its whole charge at the H, which by a model of two point charges lowers its level by about 0.02 eV.", "lab_check": "We found no measured thermodynamic level or formation energy of this defect in an amorphous film, so those and their trends with composition are unchecked. r²SCAN and HSE06 make H a shallow donor in crystalline ZnO, In₂O₃ and β-Ga₂O₃, as H or muonium is observed to be, while DD-PBE0 and HISS put its (+1/−1) level 0.3 eV under β-Ga₂O₃'s conduction edge. In dense amorphous InGaZnO₄ each method makes the lowest H⁺ stabler than the lowest H⁻ up to the conduction edge, in all eight cells, and in HSE06 no neutral atom was stable at any of 58 sites, as measured carriers and muons imply. A hydroxyl beside two trapped electrons, which was searched after that check, is stabler than the cell's lowest H⁺ at the edge in one of them in DD-PBE0 and HISS, and in none in r²SCAN or HSE06. With no bar set, H⁻'s filled level there (at the 50 or so sites where it stood out from the valence band) was on average 27% shallower in HSE06 than a measured state that grows with H but may be OH's, and 3 to 6% deeper in HISS and DD-PBE0. Five of hydrogen's harmonic wavenumbers in crystalline ZnO and In₂O₃ were 5.3% from measured ones in r²SCAN (root mean square, with the stretches' anharmonicity taken out), which just misses our bar of 5%. HSE06's gap of amorphous InGaZnO₄ is 21% under measured ones, and DD-PBE0's and HISS's are 8 to 9% over.", "cell": {"atoms": "In24 Ga24 Zn24 O96", "side_Å": 13.09, "film's_density_g/cm³": 5.53}, "site": "cell 5, site 99, an O that was chosen at random, apart from its cell's others", "cell's_gap_eV": {"r²SCAN": 1.24, "HSE06": 2.42, "DD-PBE0": 3.53, "HISS": 3.3, "HSE06, relaxed": 2.49}, "calculated_static_permittivity_in_the_correction": 11.0, "charges": [{"charge": "+1", "starting_structures": "55, of which 10 went to another place or bonding", "hydrogen_is": "a hydroxyl", "hydrogen": [{"nearest_O_Å": 0.964, "next_O_Å": 2.5, "between_those_O_Å": 2.69, "nearest_O's_metals": "In at 2.15 Å (6 O), In at 2.19 Å (6 O), In at 2.48 Å (6 O)", "Bader_charge_e": 0.57}], "from_the_chosen_site_Å": 3.44, "film's_change": {"furthest_move": "In by 0.30 Å"}, "atoms_within_3.5_Å_xyz": "H 0.00 0.00 0.00; O -0.25 -0.89 0.26; O 2.37 -0.43 0.66; In 0.87 -1.32 2.10; Zn -0.69 -0.13 -2.60; In -2.29 -1.55 0.15; O 0.99 -1.20 -2.30; O -2.89 0.54 0.36; O -1.16 1.69 -2.18; Ga -2.22 1.90 -0.69; In 2.70 -0.23 -1.42; In 0.90 -2.82 -0.81; O -2.14 -1.26 -2.00; O -1.27 3.16 0.30", "H's_wavenumbers_cm⁻¹": [3772, 770, 575], "formation_energy_eV": {"r²SCAN": -0.85, "HSE06": -0.64, "DD-PBE0": -0.2, "HISS": -0.38, "HSE06, relaxed": -0.59}, "of_which_the_images'_correction_in_r²SCAN_eV": 0.12, "to_add_for_a_free_energy_eV": {"for its H, against 0.05 bar of H₂": {"100 °C": 0.43, "250 °C": 0.55}}}, {"charge": "0", "searched_without": "any start from the hydroxyl beside trapped electrons, which with one electron may be a form too, and the lowest", "starting_structures": "2, of which 1 trapped their charge elsewhere in the film and 1 gave electrons to the conduction band", "no_form": "r²SCAN found none here, and the hybrids weren't tried."}, {"charge": "−1", "searched_as": "H⁻ on metal", "starting_structures": "45, of which 9 went to another place or bonding and 10 gave electrons to the conduction band", "hydrogen_is": "H on metal", "hydrogen": [{"nearest_O_Å": 2.347, "its_metals": "Ga at 1.61 Å (4 O), Zn at 1.71 Å (4 O)", "Bader_charge_e": -0.44}], "from_the_chosen_site_Å": 2.9, "film's_change": {"furthest_move": "In by 1.35 Å", "move_over_0.5_Å": "1 In, 1 Ga and 5 O", "bonds_broken": "3 In–O and 1 Ga–O", "bonds_made": "2 In–O and 2 Ga–O"}, "atoms_within_3.5_Å_xyz": "H 0.00 0.00 0.00; Ga -0.41 -0.62 1.43; Zn 1.28 1.04 -0.46; O -0.44 1.23 -1.95; O 1.03 -2.10 1.31; O -1.79 -1.79 0.99; O 0.93 0.13 2.62; O 2.81 0.14 0.34; O -1.59 0.80 2.24; O 0.81 2.68 0.65; O -2.85 0.65 -0.33; O -1.75 -1.62 -1.91; Ga 2.31 -0.82 1.82; Ga -2.84 -1.21 -0.43; Ga -1.08 -0.24 -2.94", "H's_wavenumbers_cm⁻¹": [1865, 1032, 598], "highest_filled_Kohn–Sham_level_with_over_8%_on_H,_where_near_or_over_the_valence_edge_eV": {"r²SCAN": -1.33, "HSE06": -2.33, "DD-PBE0": -3.43, "HISS": -3.19, "HSE06, relaxed": -2.37}, "formation_energy_eV": {"r²SCAN": 1.3, "HSE06": 1.29, "DD-PBE0": 0.87, "HISS": 1.13, "HSE06, relaxed": 1.26}, "of_which_the_images'_correction_in_r²SCAN_eV": 0.12, "a_lower_form_one_hop_away": {"hop": "H moves among the metals", "barrier_in_r²SCAN_eV": 0.52, "formation_energy_eV": {"r²SCAN": 0.78, "HSE06": 0.68, "DD-PBE0": 0.21, "HISS": 0.31, "HSE06, relaxed": 0.64}}}, {"charge": "−1", "searched_as": "a hydroxyl beside two trapped electrons", "starting_structures": "96, of which 28 gave electrons to the conduction band, 7 trapped their charge elsewhere in the film and 24 went to another place or bonding", "hydrogen_is": "a hydroxyl", "hydrogen": [{"nearest_O_Å": 0.972, "next_O_Å": 2.15, "between_those_O_Å": 2.69, "nearest_O's_metals": "Ga at 1.95 Å (4 O), Zn at 2.19 Å (4 O), In at 2.39 Å (6 O)", "Bader_charge_e": 0.59}], "trapped_electrons": {"of_the_highest_filled_level": "In with 3 O has 24% (and gains 0.72 e), In with 4 O has 13% (and gains 0.39 e)", "closest_of_those_metals": "In–In at 2.88 Å, against 3.95 in the perfect film"}, "from_the_chosen_site_Å": 3.47, "film's_change": {"furthest_move": "O by 1.84 Å", "move_over_0.5_Å": "6 O, 2 In and 2 Ga", "bonds_broken": "4 In–O, 1 Ga–O and 1 Zn–O", "bonds_made": "2 In–O, 1 Ga–O and 1 Zn–O"}, "atoms_within_3.5_Å_xyz": "H 0.00 0.00 0.00; O 0.88 0.29 -0.29; O -1.58 0.58 -1.33; In -0.24 2.25 -1.07; Ga 1.55 -0.65 -1.86; Ga -1.44 -1.14 -1.83; O -2.09 -0.32 1.53; O -0.74 2.24 1.13; Zn 2.19 -0.06 1.43; O -1.76 -2.34 -0.41; O 0.19 -1.74 -2.49; In -0.98 0.73 2.89; O 1.09 1.01 2.77; Ga -1.91 -2.16 1.45; In -3.33 0.53 0.03; O 2.97 -1.30 -0.98; O -0.45 -2.31 2.52", "H's_wavenumbers_cm⁻¹": [3629, 908, 767], "trapped_electrons'_Kohn–Sham_level_eV": {"r²SCAN": -0.53, "HSE06": -1.15, "DD-PBE0": -2.11, "HISS": -1.66, "HSE06, relaxed": -1.22}, "formation_energy_eV": {"r²SCAN": 0.56, "HSE06": 0.4, "DD-PBE0": -0.03, "HISS": 0.16, "HSE06, relaxed": 0.38}, "of_which_the_images'_correction_in_r²SCAN_eV": 0.08, "relaxed_at_+1,_in_r²SCAN_at_the_lower_cutoff": {"over_the_form_given_at_+1_eV": 1.26, "film's_furthest_atom_from_its_first_place_Å": 1.14}}], "level_(+1/−1)_from_the_conduction_edge_eV": {"r²SCAN": 0.71, "HSE06": 0.52, "DD-PBE0": 0.09, "HISS": 0.27, "HSE06, relaxed": 0.48}, "that_level_with_each_form_at_−1_eV": {"searched as H⁻ on metal": {"r²SCAN": 1.07, "HSE06": 0.96, "DD-PBE0": 0.54, "HISS": 0.75, "HSE06, relaxed": 0.92}, "searched as a hydroxyl beside two trapped electrons": {"r²SCAN": 0.71, "HSE06": 0.52, "DD-PBE0": 0.09, "HISS": 0.27, "HSE06, relaxed": 0.48}}, "that_level_with_the_lower_forms_one_hop_away_eV": {"r²SCAN": 0.71, "HSE06": 0.52, "DD-PBE0": 0.09, "HISS": 0.27, "HSE06, relaxed": 0.48}, "stable_charge_at_the_conduction_edge,_before_any_hop": {"r²SCAN": "+1", "HSE06": "+1", "DD-PBE0": "+1", "HISS": "+1", "HSE06, relaxed": "+1"}, "those_methods_agree_on_it": true, "notes": ["In the second form at −1, the film doesn't go back once the defect is undone, but in r²SCAN stays 0.43 eV over where it began."], "note_on_the_runs": "A run of rough relaxations has up to four, with the time of all and the steps of the longest.", "run_times": ["rough r²SCAN relaxations of a search, in our DFT code, 31 runs (168 to 169 atoms): 53 to 572 s each on 8 vCPUs (AMD EPYC).", "relaxations with a learned potential, and not DFT, 2 runs (169 atoms): 7 s each on one shared H100.", "r²SCAN relaxation and single point, in our DFT code, 5 runs (168 to 169 atoms): 224 to 647 s each on 8 vCPUs (AMD EPYC, Intel Xeon).", "single points in HSE06, DD-PBE0, HISS, with the search for lower states, in our DFT code, 3 runs (168 to 169 atoms): 41 to 95 s each on one H200.", "HSE06 relaxation and single point, in our DFT code, 3 runs (168 to 169 atoms): 23 to 26 s each on one H200.", "r²SCAN force constants by finite differences, in our DFT code, 3 runs (169 atoms): 268 to 1,070 s each on 8 vCPUs (AMD EPYC, Intel Xeon).", "the molecule H₂ in each method, in our DFT code (2 atoms): 53 s on one H200.", "rough r²SCAN relaxations of a search, in our DFT code, 26 runs (168 to 169 atoms): 291 to 2,334 s each on 4 vCPUs (AMD EPYC, Intel Xeon).", "single points in HSE06, DD-PBE0, HISS, with the search for lower states, in our DFT code (169 atoms): 43 s on one H100.", "HSE06 relaxation and single point, in our DFT code (169 atoms): 28 s on one H100.", "single points in r²SCAN, HSE06, DD-PBE0, HISS, with the search for lower states, in our DFT code (168 atoms): 127 s on one H200.", "single points in HSE06, with the search for lower states, in our DFT code (168 atoms): 36 s on one H200."]}